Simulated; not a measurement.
{"formula": "Na3BaSr2BiSb2", "space_group": "Amm2", "property": "Mössbauer parameters", "of": {"nucleus": "121Sb"}, "method": {"name": "r²SCAN+rVV10", "program": "dft", "known_error": "In our tests its isomer shifts missed 16 measured ones by 0.5 mm/s on average, and its quadrupole couplings missed 83 measured ones of various elements, three of them Sb's, by 10% in the median."}, "notes": ["The parameters are for atoms at rest. Velocities are for the γ ray of 37.13 keV. The coupling is eQVzz, for the ground level's tabulated quadrupole moment Q of −543 mb (Stone, IAEA, INDC(NDS)-0833, 2021).", "The isomer shift is against InSb, from the density at the nucleus by a straight line that is fitted to the measured shifts of 16 sites. In our tests that line put InSb itself at +0.47 mm/s, and not at zero. How well it ranks similar crystals hasn't been tested.", "Spin–orbit coupling is left out, which can move the gradients at and beside Bi and Sb. In our tests it moved some heavy elements' by next to nothing, and Bi's in Bi₂Se₃ by over half.", "The remaining notes are on the crystal's structure and ground state.", "Without spin–orbit coupling, the gap in r²SCAN+rVV10 of a compound of Pb, Bi or Po can be far wider than the real one, as it is in PbTe and Bi₂Te₃.", "With spin–orbit coupling a gap in r²SCAN+rVV10 is usually too narrow, so it needn't be nearer the real one than the gap without."], "values": {"sites": {"Sb": {"isomer_shift_mm_per_s": 1.39, "quadrupole_coupling_mm_per_s": -1.06, "Vzz_1e21_V_per_m2": 2.42, "asymmetry": 0.41, "Vzz_axis": "at 84° to its shortest bond (to Na)"}}}, "structure": {"cell": {"a": 4.939, "b": 14.58, "c": 8.256}, "sites": [["Na", "2a", 0, 0, 0], ["Na", "4d", 0, 0.122, 0.3647], ["Ba", "2b", 0.5, 0, 0.6703], ["Sr", "4e", 0.5, 0.2102, 0.0359], ["Bi", "2b", 0.5, 0, 0.2371], ["Sb", "4d", 0, 0.1712, 0.7468]], "relaxed_in": "r²SCAN+rVV10", "starting_structure": "a calculated one from the Open Quantum Materials Database"}, "ground_state": {"method": "r²SCAN+rVV10", "program": "dft", "energy_above_hull_meV_per_atom": 3, "magnetic_order": "none"}, "notes_on_the_results": {"notes": ["By Löwdin's projections, Sb's valence shell holds 1.54 s and 4.23 p electrons, of which the p orbital along the axis of Vzz holds 1.42 electrons, and the two across it 1.41 each on average. These counts move charge from anions to cations, so they compare only between sites with like neighbours, and to about 0.03 electron. In our tests an imbalance of under 0.2 electron followed the gradient poorly. In a few test crystals an s electron was worth about −19 mm/s of shift, and a p electron +1."]}, "run_times": {"this_property": ["r²SCAN+rVV10 single point with electric field gradients (9 atoms, 144 k-points): 43 s on 4 vCPUs (Intel Xeon).", "r²SCAN+rVV10 single point (9 atoms, 144 k-points): 61 s on 4 vCPUs (Intel Xeon).", "Together these used 6.9 vCPU-minutes."]}}